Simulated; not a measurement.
{"formula": "Nb8Zn", "space_group": "I4/mmm", "property": "relaxed structure and formation energy", "method": {"name": "r²SCAN", "program": "dft", "known_error": "On alloys and other crystals with few anions or none in our tests, it missed measured formation enthalpies by 0.05 eV per atom and volumes by 1.5% on average. Its competing phases and elements may have used any of our builds. Put on one zero, their energies agreed within 0.13 meV per atom in nine of ten, but about one magnetic run in fifty ended in another state."}, "notes": ["A learned potential took the relaxation's first steps, and DFT finished it. No distortion of lower symmetry was looked for, except any that an order of spins or orbitals brings, so the crystal may be unstable against one.", "The hull is built from a list of measured and predicted phases of these elements, in the same method. Most of those were relaxed by a learned potential and then loosely by DFT, which in a few left the potential's cell as it was.", "In our tests the cohesive energies of 22 transition metals missed by 0.4 eV per atom on average, and a compound carries its elements' errors in proportion.", "The states at the Fermi level are averaged over about 0.1 eV.", "A label such as Nb1 counts that element's sites, in the structure's order.", "The formation energy is relative to bcc Nb and hcp Zn.", "Our list of phases has no other structure of this formula, so none was compared."], "structure": {"cell": {"a": 9.679, "c": 3.387}, "sites": [["Nb", "8h", 0.336, 0.336, 0], ["Nb", "8i", 0.3291, 0, 0], ["Zn", "2a", 0, 0, 0]], "relaxed_in": "r²SCAN", "before_relaxation": {"source": "a calculated one from the Alexandria database", "space_group": "I4/mmm", "cell": {"a": 9.765, "c": 3.387}, "sites": [["Nb", "8h", 0.3357, 0.3357, 0], ["Nb", "8i", 0.3302, 0, 0], ["Zn", "2a", 0, 0, 0]]}}, "values": {"formation_energy_eV_per_atom": -0.004, "energy_above_hull_meV_per_atom": 38, "cohesive_energy_eV_per_atom": 5.88, "band_gap_eV": 0.0, "states_at_fermi_level_per_eV_per_atom": 0.95, "unenhanced_sommerfeld_coefficient_mJ_per_K2_per_mol_of_atoms": 2.24, "density_g_per_cm3": 8.46, "volume_Å3_per_atom": 17.63, "magnetic_order": "none", "dimensions_of_bonding": 3, "is_polar": false, "nearest_neighbours_Å": {"Nb–Zn": 2.81, "Nb–Nb": 2.82}, "neighbours": {"Nb1": "2 Zn at 2.81 Å and 12 Nb at 2.82 to 3.39 Å", "Nb2": "13 Nb (8 at 2.82 to 2.89 and 5 at 3.25 to 3.39 Å) and 1 Zn at 3.19 Å", "Zn": "12 Nb (8 at 2.81 and 4 at 3.19 Å)"}, "shortest_distances_of_other_pairs_Å": {"Zn–Zn": 3.39}, "lowest_mixture_of_other_formulas": [{"formula": "Nb", "share_of_atoms": 0.794}, {"formula": "Nb6Zn7", "space_group": "R-3m", "share_of_atoms": 0.206, "formation_energy_eV_per_atom": -0.204, "structure_is_from": "the Materials Project"}], "energy_above_that_mixture_meV_per_atom": 38}, "notes_on_the_results": {"notes": ["The relaxed crystal is itself among the listed phases, one from Alexandria.", "No lower state came from starting with parallel or opposed spins."]}, "run_times": {"relaxation_and_ground_state": ["The learned potential PET-MAD, first guess at the structure, which DFT may not use (9 atoms): 13 s on 4 vCPUs (Intel Xeon).", "r²SCAN single point, 12 runs: from 6 s (9 atoms, 81 k-points, spin-polarised) to 21 s (9 atoms, 192 k-points, spin-polarised, light settings) on 4 vCPUs, summing to 2.7 min.", "r²SCAN relaxation (9 atoms, 375 k-points, 6 steps): 41 s on 4 vCPUs (AMD EPYC 7R43).", "r²SCAN single point with band energies (9 atoms, 375 k-points, bands at 134 k-points): 28 s on 4 vCPUs (Intel Xeon Platinum 8488C).", "Together these used 16 vCPU-minutes."]}}